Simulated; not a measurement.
{"formula": "CuAlS2", "space_group": "I-42d", "property": "relaxed structure and ground state", "method": {"name": "RPBE", "program": "dft", "in_general": "The crystal is relaxed with density functional theory in a plane-wave PAW code, using RPBE, a GGA functional, with spin. DFT starts from a learned potential's guess (PET-MAD or PET-OMat) where that lies near the starting structure, and from the starting structure too where the guess goes far. A few collinear magnetic orders are tried wherever a moment survives, and the relaxation keeps the starting symmetry unless such an order lowers it. All this is at 0 K, for perfectly ordered crystals, without zero-point energy, spin–orbit coupling, a Hubbard U or long-range dispersion forces."}, "structure": {"cell": {"a": 5.398, "c": 10.64}, "sites": [["Cu", "4a", 0, 0, 0], ["Al", "4b", 0, 0, 0.5], ["S", "8d", 0.2594, 0.25, 0.125]], "relaxed_in": "RPBE", "starting_structure": "a measured one from the Crystallography Open Database", "before_relaxation": {"space_group": "I-42d", "cell": {"a": 5.334, "c": 10.444}, "sites": [["Cu", "4a", 0, 0, 0], ["Al", "4b", 0, 0, 0.5], ["S", "8d", 0.268, 0.25, 0.125]]}}, "values": {"volume_Å3_per_atom": 19.38, "density_g_per_cm3": 3.31, "formation_energy_eV_per_atom": -0.759, "band_gap_eV": 1.59, "least_direct_gap_eV": 1.59, "magnetic_order": "none"}, "measured": ["Measured at an unlisted temperature: a = 5.334 Å and c = 10.444 Å (Brandt et al., Solid State Communications, 1973; COD 9009930). The relaxed volume is 4.3% larger. In the measured cell, the relaxed fractional coordinates put every atom within 0.05 Å of its measured place."], "notes_on_the_results": {"notes": ["Relaxed CuAlS₂: space group I-42d, 8 atoms in the primitive cell, 19.38 Å³ per atom, 3.31 g/cm³", "Neighbours: Cu has 4 S at 2.36 Å [CuS₄ tetrahedron]. Al has 4 S at 2.30 Å [AlS₄ tetrahedron]. S has 2 Al at 2.30 Å and 2 Cu at 2.36 Å. The shortest Cu–Cu distance is 3.79 Å, Cu–Al 3.79 Å and Al–Al 3.79 Å.", "Formation energy: −0.759 eV per atom, from fcc Cu (space group Fm-3m), fcc Al (space group Fm-3m) and orthorhombic S₈ (space group Fddd).", "Magnetism: no moments survive from a start with parallel spins.", "Band gap (RPBE): 1.59 eV, direct, at Γ."]}, "run_times": {"this_calculation": ["RPBE single point, 2 runs (8 atoms): 3 s (245 k-points) and 4 s (75 k-points, spin-polarised) on 4 vCPUs (AMD EPYC).", "RPBE relaxation (8 atoms, 75 k-points, 6 steps): 9 s on 4 vCPUs (AMD EPYC).", "RPBE single point with band energies, 2 runs (8 atoms, 75 k-points): 2 s (bands at 3 k-points) and 6 s (bands at 61 k-points) on 4 vCPUs (AMD EPYC).", "Together these used 96 vCPU-seconds."]}}